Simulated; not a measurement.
{"formula": "AgInI4", "space_group": "I-4", "property": "electric field gradients and quadrupole couplings", "method": {"name": "r²SCAN+rVV10", "program": "dft", "known_error": "In our tests on 74 crystals, 83 quadrupole couplings of various elements lay typically 10% from the measured ones, and within 25% four times in five, though small ones can be far off."}, "notes": ["The gradients are for atoms at rest. Vzz is the tensor's principal value of largest size. A coupling is the size of eQVzz/h, for the isotope's tabulated quadrupole moment Q (Stone, IAEA, INDC(NDS)-0833, 2021).", "Spin–orbit coupling is left out, which can move the gradients at and beside In and I. In our tests it moved some heavy elements' by next to nothing, and Bi's in Bi₂Se₃ by over half.", "The remaining notes are on the crystal's structure and ground state.", "r²SCAN+rVV10 puts Cu's and Ag's filled d levels too high, so such a compound's gap is typically 1 to 2 eV too narrow, and can close.", "With spin–orbit coupling a gap in r²SCAN+rVV10 is usually too narrow, so it needn't be nearer the real one than the gap without."], "values": {"sites": {"Ag": {"Vzz_1e21_V_per_m2": 0.33, "asymmetry": 0.0}, "In": {"Vzz_1e21_V_per_m2": 1.13, "asymmetry": 0.0, "isotope": "115In", "quadrupole_coupling_size_MHz": 21.1, "highest_NQR_line_MHz": 3.51}, "I": {"Vzz_1e21_V_per_m2": 50.1, "asymmetry": 0.66, "Vzz_axis": "towards a neighbouring In", "isotope": "127I", "quadrupole_coupling_size_MHz": 833, "highest_NQR_line_MHz": 233}}}, "structure": {"cell": {"a": 6.283, "c": 12.161}, "sites": [["Ag", "2a", 0, 0, 0], ["In", "2c", 0, 0.5, 0.25], ["I", "8g", 0.2378, 0.2261, 0.3757]], "relaxed_in": "r²SCAN+rVV10", "starting_structure": "a calculated one, made by putting other elements into a structure from the Materials Project or the Crystallography Open Database and relaxing it with the learned potential PET-OMat"}, "ground_state": {"method": "r²SCAN+rVV10", "program": "dft", "energy_above_hull_meV_per_atom": 0, "magnetic_order": "none"}, "notes_on_the_results": {"notes": ["By Löwdin's projections, I's p orbital along the axis of Vzz holds 1.52 electrons, and the two across it 1.88 each on average. These counts move charge from anions to cations, so they compare only between sites with like neighbours, and to about 0.03 electron. In our tests such counts followed large changes of a gradient, but not always those of about 10%."]}, "run_times": {"this_property": ["r²SCAN+rVV10 single point with electric field gradients (6 atoms, 144 k-points): 21 s on 4 vCPUs (Intel Xeon).", "r²SCAN+rVV10 single point (6 atoms, 144 k-points): 21 s on 4 vCPUs (Intel Xeon).", "Together these used 2.8 vCPU-minutes."]}}